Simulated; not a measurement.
{"formula": "FeTi2(PO4)3", "space_group": "R-3c", "property": "orbital make-up of the electronic states", "method": {"name": "r²SCAN+U (U = 2.5 eV on Fe and 1.4 eV on Ti), with Löwdin's projections of the states", "program": "our DFT code", "known_error": "In our tests on eleven compounds of Cr to Ni, VASP's U, which acts on other orbitals than our DFT code's, gave the d states 1 to 9 points more of the valence edge, in one made the lowest empty state another band's, and moved the d states' centre up by up to 0.4 eV and the anion's p down by up to 0.6 in the five where those were compared, while another choice of orbitals often changes a share by 10 to 60% of itself."}, "notes": ["Our DFT code projects the states on free atoms' orbitals, made orthogonal by Löwdin's method, and our own script averages over energy, so counts and shares are approximate.", "A shell's centre is the mean energy of the middle 80% of its filled states, over all its element's atoms, and its marks are the means around their 10% and 90% points. Its count includes its share of the bonds, so a formally empty shell has one too.", "What a shell has below the lowest energy that is counted, as in the 2s bands of N, O and F, is left out, so its count can be short.", "Energies are from the valence-band top, and states are counted down to −12 eV. A shell may have gaps between its marks, so its centre is a mean and needn't be a level. Weight in a distant band can pull a mark far out, and the centre too.", "The U lowers the filled states of the shell that it acts on and raises the empty ones, so these figures depend on its size.", "The shares of the highest filled and the lowest empty state are means over any states that are degenerate with them. Those within 0.3 eV can differ, since a flatter band nearby can outweigh that state.", "The rest of the states lies in shells that aren't named, such as most elements' outer s, or in no orbital, as between the atoms. Most metals' empty p shells aren't projected on, so their neighbours' counts and shares take in part of that weight.", "The remaining notes are on the crystal's structure and ground state.", "In our tests on oxides, the gap in r²SCAN with a U missed measured ones by 0.5 eV on average, and was about as often too wide as too narrow.", "r²SCAN+U can choose the wrong magnetic order, or give one to a crystal that really has none."], "caution": "The crystal's structure or ground state is in some doubt; see the notes after the results.", "structure": {"cell": {"a": 8.633, "c": 20.573}, "sites": [["Fe", "6b", 0, 0, 0], ["Ti", "12c", 0, 0, 0.1433], ["P", "18e", 0.2938, 0, 0.25], ["O", "36f", 0.0071, 0.1965, 0.3107], ["O", "36f", 0.0184, 0.1852, 0.9241]], "relaxed_in": "r²SCAN+U (U = 2.5 eV on Fe and 1.4 eV on Ti)", "starting_structure": "a calculated one from the Materials Project"}, "values": {"filled_shells": {"Fe 3d": {"electrons_per_atom": 6.1, "centre_eV": -5.07, "lower_mark_eV": -7.6, "upper_mark_eV": -1.9}, "Ti 3d": {"electrons_per_atom": 2.0, "centre_eV": -5.19, "lower_mark_eV": -9.3, "upper_mark_eV": -0.1}, "P 3p": {"electrons_per_atom": 1.0, "centre_eV": -7.97, "lower_mark_eV": -9.0, "upper_mark_eV": -5.2}, "O 2p": {"electrons_per_atom": 5.0, "centre_eV": -5.7, "lower_mark_eV": -9.2, "upper_mark_eV": -3.3}}, "shares_within_0.3_eV_of_the_valence_band_top_percent": {"Ti 3d": 86, "O 2p": 8, "P 3p": 2, "the rest": 4}, "shares_within_0.3_eV_of_the_conduction_band_bottom_percent": {"Ti 3d": 81, "O 2p": 15, "the rest": 3}, "shares_of_the_highest_filled_state_percent": {"Ti 3d": 86, "O 2p": 8, "P 3p": 2, "the rest": 3}, "shares_of_the_lowest_empty_state_percent": {"Ti 3d": 81, "O 2p": 15, "the rest": 4}, "other_spins_edge_below_the_valence_band_top_eV": 1.65, "other_spins_edge_above_the_conduction_band_bottom_eV": 1.2, "top_and_bottom_have_opposite_spins": false}, "ground_state": {"method": "r²SCAN+U", "program": "our DFT code", "energy_above_hull_meV_per_atom": 12, "magnetic_order": "ferromagnetic", "kind_of_order_is_decided_in_this_method": false}, "notes_on_the_results": {"notes": ["The remaining notes are on the crystal's structure and ground state.", "The magnetic order is undecided, since the lowest states are too close to rank with confidence.", "The electrons with a U may settle in several states, and this is the lowest that a search found in this cell."]}, "run_times": {"this_property": ["Our DFT code, r²SCAN+U single point with density of states (36 atoms, 4×4×4 k-mesh, 8×8×8 k-mesh for the density of states, spin-polarised): 78 s on 16 vCPUs (AMD EPYC)."]}}